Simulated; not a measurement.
{"step": "cyclo[CCCH2CH2CCHCH2CH2]* + O* → cyclo[CCCH2CH2CCCH2CH2]* + OH*", "face": "Ir(211)", "about": "Part of a network of reactions for the thermal atomic layer deposition of Ir on itself. The slab was cut from the crystal at rev-vdW-DF2's lattice (a = 3.859 Å), and is 8.5 Å thick, with its lowest 50% of atoms held. It has (111) terraces three atoms wide, between (100) steps. In rev-vdW-DF2's tests of this slab with Cl, CO and an adatom, a finer k-mesh than the energies' moved an energy of adsorption by up to 0.008 eV (0.4%), a wider cell (where the site was the same) by 0.009 eV (0.5%), and more held layers by 0.02 eV (1.2%), where the percentages are of those energies' mean size.", "method": "Plane-wave PAW DFT in our DFT code. rev-vdW-DF2 made the structures and vibrations, from starts that learned potentials proposed, and r²SCAN+rVV10, optB88-vdW and RPBE are single points on those structures. optB88-vdW is close kin to rev-vdW-DF2, so their agreement shows little, and RPBE has no dispersion, so it binds large fragments too weakly. A star marks what is adsorbed. Each fragment is alone in its cell on a clean face, where a film that grows is crowded and rough. Energies are electronic, with no zero-point energy unless they say so. The slab is Ir72, with its lowest 36 atoms held, in a cell of 1.09 nm² by 25 Å, with a dipole correction. Its k-mesh is 2×2 shifted for structures and 3×3 shifted for energies, which are extrapolated from a Gaussian smearing of 0.2 eV. Each energy had a search for lower electronic states. rev-vdW-DF2's also tested for a magnet, and the other methods have spin only where it found one. Wavenumbers are with the slab held still, so by the reduced mass the stretch of a bond to one of its atoms is too low, by up to about half where that atom is much the lighter. Reactants and products are each at their lowest found, and apart, from runs that aren't among those timed here. Atoms count as bonded within 1.22 times the sum of their covalent radii plus 0.1 Å, and hollows of different stacking aren't told apart.", "search": "The learned potential PET-MAD began 18 scans and 40 guesses with the bonds half made, and refined the lowest, which it also tried at 24 other places. Another learned potential climbed from 32 copies of the lowest tops. DFT tried 4 of the lowest paths, and a lower one may exist. Moves between sites and conformers are taken to be faster than the step. One calculator jumped between all these structures, which is the likely cause of any warning on its trajectory's energy.", "known_errors": ["Against 15 barriers of small molecules on Ru, Rh, Ir and NiAl, derived from measurements (three are those of functionals that match molecular beams, one of them RPBE), the mean absolute error was 0.41 eV (46% of the mean size) in rev-vdW-DF2, 0.50 (55%) in r²SCAN+rVV10, 0.35 (39%) in optB88-vdW and 0.16 (18%) in RPBE. On average rev-vdW-DF2 put the 7 from the gas 0.56 eV (77%) too low, the 5 splittings on the surface 0.29 eV (31%) too low and the 3 recombinations 0.28 eV (22%) too high. In rev-vdW-DF2, 29 differences between them of over 0.2 eV (0.87 on average) were 58% off, and 86% had the right sign. So rev-vdW-DF2 missed our pass mark (0.2 eV and 25%, with differences under 50% off and 85% right in sign). RPBE met it. Trends between faces are barely tested. No measured case had a halogen, a precursor or a large ligand, or was on Mo or a silicide.", "A random 162 steps were searched again on PET-MAD alone, about three times as hard and from another seed. In rev-vdW-DF2 its top was over 0.1 eV lower (about 14% of a typical barrier) in 24, and that much higher in 11. Only 10 of the lower ones were converged saddles that lead to the products, and those were at most 0.5 eV lower.", "As a test of the program alone, VASP made r²SCAN+rVV10 single points on the same structures for 1099 steps of smaller fragments without spin. Its barriers differed from our DFT code's by a mean 0.004 eV (0.6% of their mean size), and by at most 0.03."], "outcome": "The top is a saddle that was converged on DFT's forces, with a negative curvature along its mode. DFT relaxations from its two sides gave the structures before and after it. Those could stop at 0.05 eV/Å, so either may be a shelf and no true minimum.", "top_above_the_reactants_eV": {"rev-vdW-DF2": 2.12, "r²SCAN+rVV10": 2.17, "optB88-vdW": 2.19, "RPBE": 2.34, "range": "0.22 eV, 10% of their mean size (0.07 eV without RPBE)"}, "reaction_energy_eV": {"rev-vdW-DF2": 0.39, "r²SCAN+rVV10": 0.26, "optB88-vdW": 0.53, "RPBE": 0.95, "range": "0.69 eV, 130% of their mean size (0.27 eV without RPBE)", "signs": "agree"}, "rates": {"about": "By transition-state theory, at kT/h over the highest in free energy of the top and the two sides, with no tunnelling, diffusion or count of equivalent paths. Where two fragments meet, a constant is per site, and is to be multiplied by both coverages. The adsorbate's atoms vibrate harmonically on a rigid slab, with imaginary modes and those under 50 cm⁻¹ raised to that, which understates the entropy of what is loosely bound.", "°C": [200, 300, 400], "forward": {"rev-vdW-DF2_zero_point_change_to_the_top_eV": -0.15, "rev-vdW-DF2_prefactor_over_the_top_at_300_°C_per_s": "6.0e+12", "log10_rate_constant_per_s": {"rev-vdW-DF2": [-8.4, -4.6, -2.0], "r²SCAN+rVV10": [-8.8, -5.0, -2.3], "optB88-vdW": [-9.1, -5.2, -2.5], "RPBE": [-10.7, -6.6, -3.6], "range": [2.3, 2.0, 1.6], "range_without_RPBE": [0.7, 0.6, 0.5]}}, "backward": {"rev-vdW-DF2_zero_point_change_to_the_top_eV": -0.09, "rev-vdW-DF2_prefactor_over_the_top_at_300_°C_per_s": "2.5e+12", "log10_rate_constant_per_s": {"rev-vdW-DF2": [-5.1, -2.1, 0.1], "r²SCAN+rVV10": [-6.9, -3.5, -1.2], "optB88-vdW": [-4.4, -1.4, 0.6], "RPBE": [-1.5, 0.9, 2.6], "range": [5.4, 4.4, 3.8], "range_without_RPBE": [2.5, 2.1, 1.8]}}}, "in_rev-vdW-DF2": {"apart": {"cyclo[CCCH2CH2CCHCH2CH2]*": "C to 2 Ir (×3); C to 1 Ir", "O*": "O to 2 Ir", "cyclo[CCCH2CH2CCCH2CH2]*": "C to 2 Ir (×4)", "OH*": "O to 2 Ir"}, "along_the_path": {"before": {"eV_against_the_top_on_the_structures_mesh": -0.88, "parting_C9–H10_Å": 1.1, "forming_H10–O18_Å": 2.15, "bonded": "C to 2 Ir (×3); C to 1 Ir; O to 2 Ir"}, "top": {"eV_against_the_top_on_the_structures_mesh": 0.0, "parting_C9–H10_Å": 1.47, "forming_H10–O18_Å": 1.17, "bonded": "C to 2 Ir (×3); C to 1 Ir; O to 2 Ir"}, "after": {"eV_against_the_top_on_the_structures_mesh": -0.18, "parting_C9–H10_Å": 2.11, "forming_H10–O18_Å": 0.99, "bonded": "C to 2 Ir (×3); C to 1 Ir; O to 2 Ir"}}, "at_the_top": {"bonds_to_the_slab_Å": {"C1–Ir(s)": [2.06, 2.19], "C2–Ir(s)": [2.0, 2.26], "C9–Ir(s)": [2.1], "C11–Ir(s)": [2.06, 2.21], "O18–Ir(s)": [2.03, 2.06]}, "own_bonds_Å": {"C1–C2": 1.42, "C2–C3": 1.52, "C3–C6": 1.56, "C6–C9": 1.5, "C9–C11": 1.4, "C11–C12": 1.52, "C1–C15": 1.52, "C12–C15": 1.56, "H10–O18": 1.17}, "bader_charge_e": -0.98, "bader_charges_e": {"C1": -0.21, "C2": -0.22, "C3": 0.05, "C6": 0.06, "C9": -0.25, "C11": -0.22, "C12": 0.05, "C15": 0.04, "O18": -0.85}, "work_function_eV": {"clean": 5.53, "with_it": 4.48}, "d_band_centre_of_the_bonded_atoms_when_clean_eV": -2.04, "largest_move_of_a_slab_atom_Å": 0.22, "wavenumbers_cm-1": "1284i 111 159 180 194 218 255 281 301 329 371 392 417 469 513 552 566 585 682 687 791 823 842 854 888 940 977 1005 1045 1063 1078 1130 1147 1152 1172 1240 1244 1283 1287 1321 1364 1406 1418 1425 1443 1466 2914 2921 2934 2938 2959 2974 2997 2999", "structure_Å": "C1 0.00 0.00 1.30; C2 0.18 1.37 1.63; C3 0.78 1.86 2.93; H4 0.52 1.15 3.73; H5 0.35 2.84 3.20; C6 2.33 2.00 2.79; H7 2.56 3.02 2.43; H8 2.82 1.89 3.78; C9 2.88 1.01 1.81; H10 4.22 1.02 1.20; C11 2.70 -0.38 1.76; C12 1.80 -1.16 2.72; H13 1.89 -0.69 3.72; H14 2.15 -2.20 2.81; C15 0.32 -1.16 2.24; H16 0.11 -2.10 1.71; H17 -0.36 -1.12 3.10; O18 5.00 0.36 0.64; Ir(s) -0.77 -0.16 -0.61; Ir(s) 1.70 0.70 0.10; Ir(s) -0.44 2.49 0.09; Ir(s) 3.72 -1.18 0.17; Ir(s) 5.29 0.80 -1.32"}}, "run_times": ["a search for a fragment's poses with the learned potential PET-MAD (89 atoms): 551 s on 16 vCPUs (Intel Xeon).", "a search for a step's saddles with the learned potential PET-MAD (90 atoms): 453 s on 16 vCPUs (AMD EPYC).", "rev-vdW-DF2 search for a saddle and its ends in our DFT code, with the learned potential PET-MAD choosing the steps, 2 runs (90 atoms): 801 to 1,274 s each on 16 vCPUs (AMD EPYC, Intel Xeon).", "rev-vdW-DF2 relaxation of a slab in our DFT code (72 atoms): 37 s on 16 vCPUs (AMD EPYC).", "rev-vdW-DF2 single point on a slab in our DFT code, with a search for lower electronic states, 3 runs (72 to 90 atoms): 23 to 778 s each on 16 vCPUs (AMD EPYC).", "r²SCAN+rVV10 single point on a slab in our DFT code, with a search for lower electronic states, 2 runs (72 to 90 atoms): 120 to 375 s each on 16 vCPUs (AMD EPYC).", "optB88-vdW single point on a slab in our DFT code, with a search for lower electronic states, 2 runs (72 to 90 atoms): 48 to 94 s each on 16 vCPUs (AMD EPYC, Intel Xeon).", "RPBE single point on a slab in our DFT code, with a search for lower electronic states, 2 runs (72 to 90 atoms): 37 to 58 s each on 16 vCPUs (AMD EPYC).", "searches for saddles and their ends with a learned potential, and not DFT (90 atoms): 17 s on one shared H100.", "rev-vdW-DF2 force constants of an adsorbate by finite differences in our DFT code, 3 runs (90 atoms): 624 to 1,992 s each on 16 vCPUs (AMD EPYC, Intel Xeon)."]}